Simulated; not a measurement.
{"formula": "CaGe2O5", "space_group": "C2/c", "property": "self-trapping of a carrier as a small polaron", "of": {"carrier": "electron"}, "method": {"name": "r²SCAN supercell at one k-point, searched from several distortions in PBEsol, with the carrier's self-interaction avoided by taking its energy from an orbital of the distorted, neutral cell and its forces from a run with a twentieth of it, and corrected for the cell's size", "program": "VASP 6.6.1, with our DFT code for the permittivities, and pydefect 0.10.1 for the correction", "known_error": "In 34 cases in oxides and halides, of which only three were free holes, it agreed with measurement on whether a carrier traps itself."}, "notes": ["A starting distortion around a single atom was calculated for Ge, and for no other element.", "Only a few of the crystal's bonds and sites were distorted, so a trap elsewhere isn't ruled out.", "The remaining notes are on the crystal's structure and ground state.", "A measured crystal that otherwise matches it is reported with a distortion to a lower symmetry, which the calculated one lacks.", "The gap in r²SCAN is typically 20 to 30% too narrow, by our tests."], "caution": "Some of these results are doubtful; see the notes after them.", "structure": {"cell": {"a": 6.558, "b": 8.786, "c": 6.887, "beta": 113.21}, "sites": [["Ca", "4e", 0, 0.3291, 0.25], ["Ge", "4a", 0, 0, 0], ["Ge", "4e", 0, 0.685, 0.25], ["O", "4e", 0, 0.0689, 0.25], ["O", "8f", 0.1055, 0.202, 0.6017], ["O", "8f", 0.1934, 0.44, 0.9267]], "relaxed_in": "r²SCAN", "starting_structure": "a calculated one from the Materials Project"}, "values": {"trapping_energy_eV": 0.0}, "ground_state": {"method": "r²SCAN", "program": "our DFT code", "energy_above_hull_meV_per_atom": 0, "magnetic_order": "none"}, "notes_on_the_results": {"notes": ["The supercell has 80 atoms, and its images lie 9.8 Å apart. In that cell, at one mean-value k-point, away from Γ, VASP relaxed three starting distortions with PBEsol, in which none bound the electron, and then the likeliest that hadn't stayed localised with r²SCAN. In r²SCAN, at that k-point, the undistorted cell's lowest empty orbital is 52% on O and 45% on Ge, counting only what lies within spheres about the atoms, which would miss much of it if it is s-like.", "No self-trapped electron was found. Held on a single Ge (one with 6 O neighbours), it costs 0.64 eV more than a free electron at the conduction-band bottom, and is on the verge of spreading out. So the trapping energy is given as 0. A large polaron, wider than the cell, isn't ruled out.", "Another form of this crystal is 2 meV per atom lower, so this one may be unstable to a distortion that this supercell can't hold."]}, "run_times": {"this_property": ["Our DFT code, r²SCAN single point (16 atoms, 48 k-points): 11 s on 4 vCPUs (Intel Xeon).", "Our DFT code, r²SCAN DFPT Γ-point phonons, permittivity and Born charges with their ground state (16 atoms, 48 k-points, further k-points of its own for the field's response): 35 s on 16 vCPUs (AMD EPYC).", "pydefect, finite-size charge corrections, 3 runs: 3 to 4 s each on 4 vCPUs (AMD EPYC), summing to 10 s."]}}